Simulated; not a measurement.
{"formula": "La2Au3Al", "space_group": "Fmmm", "property": "optical response and colour of a metal", "method": {"name": "r²SCAN", "program": "dft", "known_error": "In our tests on 21 metals, its reflectance near 633 nm missed the measured one by 4 percentage points in the median, but by 19 to 28 in copper, TiN and AuAl₂, and in an earlier test by 38 in VN."}, "notes": ["The spectrum is that of independent particles, without local fields or spin–orbit coupling. The free electrons' damping isn't calculated, but taken as 0.1 eV. The transitions between bands are smeared by 0.1 eV, and their lifetimes, which would smooth peaks and dips, are left out.", "A reflectance is a flat surface's at normal incidence, and the colour is that of its mirror reflection in daylight. They and ε are means over polarisations. The film is free-standing and has that mean ε, and the sunlight is AM1.5G. The sphere is far smaller than the wavelength, and a value for a range is a mean over photon energy.", "r²SCAN puts the filled d bands of Au too high, so any transitions from them begin too low, in a true metal by some tenths of an eV. r²SCAN misplaces the f levels of La, so the transitions from or to them are unreliable.", "The lowest plasmon is taken as the first energy at which ε₁ rises through zero with an ε₂ under 2, or under 5 if that zero is sharp. The strongest peak of energy loss can lie far higher. Over 8 eV ε₁ often grazes zero, so the plasmon can be many eV wide, and another zero could have counted. Its energy hasn't been tested against measurement."], "caution": "The crystal's structure or ground state is in some doubt; see the notes after the results.", "values": {"unscreened_plasma_energy_of_free_electrons_eV": 3.84, "polarisation_of_plasmon_and_onset": "none, as they are those of the mean ε", "lowest_plasmon_eV": 11.91, "interband_onset_eV": null, "reflectance_percent": {"450 nm": 46, "550 nm": 57, "633 nm": 63, "650 nm": 64}, "permittivity_at_633_nm": {"ε1": -8.2, "ε2": 12}, "interband_ε2": {"0.5 eV": 83, "0.75 eV": 56, "1 eV": 34, "1.25 eV": 24, "1.5 eV": 20, "2 eV": 11, "3 eV": 5.7, "5 eV": 7.4}, "plasmonic_quality_−ε1/ε2_at_633_nm": 0.7, "colour_CIELAB": {"L*": 80, "a*": 0, "b*": 12, "C*": 12}, "sunlight_absorbed_by_an_opaque_piece_percent": 36, "daylight_through_a_10_nm_film_percent": 39, "width_of_hyperbolic_range_eV": 0.0, "absorption_of_a_small_sphere_in_water_um2_per_um3": {"400 to 700 nm": 31, "700 to 1350 nm": 5.2}, "mean_interband_ε2_from_800_to_2500_nm": 40}, "structure": {"cell": {"a": 7.652, "b": 9.327, "c": 16.239}, "sites": [["La", "8f", 0.25, 0.25, 0.25], ["La", "8g", 0.2376, 0, 0], ["Au", "8i", 0, 0, 0.1751], ["Au", "16m", 0, 0.2359, 0.4135], ["Al", "8i", 0, 0, 0.3342]], "relaxed_in": "r²SCAN", "starting_structure": "a calculated one from the Alexandria database"}, "ground_state": {"method": "r²SCAN", "program": "dft", "energy_above_hull_meV_per_atom": 31, "magnetic_order": "none"}, "notes_on_the_results": {"notes": ["The free electrons' plasma energy is 3.84 eV (3.8 along a, 3.8 along b and 3.9 along c). The mean ε₁ first rises through zero at 3.18 eV, but with an ε₂ of 5.5 that is too damped to count as a plasmon. The lowest zero that is sharp, or has little loss, is the plasmon at 11.91 eV.", "Up to 8 eV, the mean ε₂ of the transitions between bands has a local peak of 8.3 at 4.2 eV. It is already over 1 at 0.3 eV, the lowest energy that is looked at, so no onset is given. A clear window, in which it stays under 1 just above the plasmon, is looked for only where the plasmon lies under 5 eV.", "At 633 nm, depending on the polarisation, it reflects 64% along a, 64% along b and 60% along c, a contrast of 4 points.", "Between 0.5 and 5 eV, a small sphere of it in water absorbs with its most prominent peak at 3.04 eV, where its cross-section for each volume is 48 μm² per μm³ and ε is −1.6 + 5.3i for the polarisation that absorbs most. By 5 eV that cross-section has risen further, to 59. The sphere's plasmon needs ε₁ near −3.5 and a small ε₂.", "From 4.70 eV to 5.23 eV, ε₁ is negative for one polarisation and positive for another, and that is the widest of several such stretches. But to count as hyperbolic it has to be larger in size than ε₂ in both, and no such range is 0.05 eV wide. Within that stretch it comes nearest at 4.84 eV, where ε is −0.61 + 7.2i along a, 0.98 + 8.4i along b and 0.49 + 8.7i along c.", "The remaining notes are on the crystal's structure and ground state.", "Another structure of this formula, one from OQMD in space group Pmm2, lies 23 meV per atom below the crystal."]}, "run_times": {"this_property": ["r²SCAN single point with independent-particle optics (12 atoms, 243 k-points, 213 bands, k·p interpolation between the k-points): 7.8 min on 4 vCPUs (Intel Xeon)."]}}